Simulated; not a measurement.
{"formula": "CaPtGeO6", "space_group": "P-31c", "property": "lattice thermal conductivity", "of": {"temperature_K": 600}, "method": {"name": "the phonons' Boltzmann equation with three-phonon, four-phonon and isotope scattering but none by spins, and wave-like tunnelling between branches, on forces from r²SCAN", "program": "The DFT code, phono3py 4.13 and FourPhonon 1.3, with our own scripts for the force constants", "known_error": "In our test of r²SCAN near 300 K on 44 crystals that are bonded in three dimensions, it lay typically 13% above single crystals' measured values and 50% above polycrystals', and one in ten was off by a factor of 2. None of those was a metal or a magnet, or held hydrogen."}, "notes": ["The crystal is taken as perfectly ordered, and any mixing of its elements on one kind of site, as in a solid solution, would usually lower the conductivity, and greatly if their masses differ widely.", "The conductivity is a mean over directions, for the perfect lattice as it is at 0 K, whether or not that survives to this temperature.", "The force constants were fitted to the forces in 78 randomly displaced supercells, without the long-range forces of Born charges, for which the crystal's gap in r²SCAN is too narrow.", "The forces are those of the antiferromagnetic state that was calculated, at 0 K. Heat that the spins carry is left out, and so is their scattering of phonons. That scattering would lower the lattice's part, above all where the spins are disordered. In our test at 300 K, MnF₂, MnO and MnTe, and NiO and Fe₂O₃ with a U, came out at 0.7 to 1.4 times their measured conductivities, but Cr₂O₃ at 3.4 times.", "The strongest bonds set the cubic forces' share, which says little of a loosely held atom.", "The carriers' medians are weighted by the heat that each mode carries, and that of the free path needn't be the product of the other two. These medians follow whichever modes still carry the heat, so more scattering can raise them.", "The carriers' speed along a direction is only its part that way, and the figures that name no direction are of the mean.", "Branches are counted from the lowest at each wavevector.", "The phonons' mesh has 405 wavevectors, and a listed mode's share of the heat is that of all its equivalent wavevectors together. The modes nearest Γ also stand for the longer waves that the mesh misses, so their shares, and those of the lowest frequencies, depend on the mesh.", "Tunnelling between branches is in the conductivity, and is left out of the shares of the heat and of the medians.", "The heat capacity and the diffusivity too are the vibrations' alone.", "Wavevectors q are in the reciprocal axes of the conventional cell.", "The values leave out spin–orbit coupling.", "The remaining notes are on the crystal's structure and ground state.", "With spin–orbit coupling a gap in r²SCAN is usually too narrow, so it needn't be nearer the real one than the gap without.", "The magnetic orders were compared without spin–orbit coupling, which is strong on Pt, and can change which is lowest.", "r²SCAN can choose the wrong magnetic order, or give one to a crystal that really has none."], "caution": "The crystal's structure or ground state is in some doubt; see the notes after the results.", "structure": {"cell": {"a": 5.067, "c": 10.054}, "sites": [["Ca", "2b", 0, 0, 0], ["Pt", "2c", "1/3", "2/3", 0.25], ["Ge", "2d", "2/3", "1/3", 0.25], ["O", "12i", 0.0089, 0.3682, 0.6469]], "relaxed_in": "r²SCAN", "starting_structure": "a calculated one from the Alexandria database"}, "values": {"conductivity_W_per_m_K": 4.5, "conductivity_by_axis_W_per_m_K": {"a": 5.8, "b": 5.8, "c": 1.9}, "isotopically_pure_conductivity_W_per_m_K": 4.5, "conductivity_in_100_nm_grains_W_per_m_K": 3.6, "conductivity_by_axis_within_one_100_nm_grain_W_per_m_K": {"a": 4.7, "b": 4.7, "c": 1.5}, "frequency_below_which_heat_is_carried_in_100_nm_grains_cm-1": {"50%": 89, "90%": 154}, "percent_of_heat_by_the_lowest_three_branches_in_100_nm_grains": 48, "lattice_thermal_diffusivity_mm2_per_s": 1.5, "isochoric_heat_capacity_MJ_per_m3_K": 3.07, "heat_carriers": {"median_free_path_nm": 16, "median_speed_km_per_s": 2.8, "median_lifetime_ps": 5.5, "percent_of_heat_capacity_that_carries_half_the_heat": 1.5}, "heat_carriers_along_the_best_direction": {"median_speed_km_per_s": 2.4, "median_lifetime_ps": 5.2, "percent_of_heat_capacity_that_carries_half_the_heat": 0.91}, "heat_carriers_along_the_worst_direction": {"median_speed_km_per_s": 1.8, "median_lifetime_ps": 6.6, "percent_of_heat_capacity_that_carries_half_the_heat": 0.43}, "frequency_below_which_heat_is_carried_cm-1": {"50%": 81, "90%": 147}, "percent_of_heat_by_frequency_cm-1": {"0 to 40": 13, "40 to 60": 20, "60 to 80": 16, "80 to 100": 16, "100 to 120": 13, "120 to 140": 9, "140 to 160": 6, "160 to 180": 1, "180 to 200": 1, "over 200": 5}, "percent_of_heat_by_branch": {"1": 13, "2": 15, "3": 26, "4": 6, "5": 13, "6": 12, "7 to 54": 14}, "modes_that_carry_the_most_heat": [{"branch": 3, "at": "q = (1/9, 0, 0)", "equivalent_wavevectors": 6, "frequency_cm-1": 55, "speed_km_per_s": 6.3, "lifetime_ps": 17, "percent_of_heat": 8.7}, {"branch": 3, "at": "q = (1/9, 0, 1/5)", "equivalent_wavevectors": 12, "frequency_cm-1": 61, "speed_km_per_s": 5.7, "lifetime_ps": 6.6, "percent_of_heat": 4.3}, {"branch": 2, "at": "q = (1/9, 0, 1/5)", "equivalent_wavevectors": 12, "frequency_cm-1": 34, "speed_km_per_s": 3.3, "lifetime_ps": 17, "percent_of_heat": 3.8}, {"branch": 1, "at": "q = (1/9, 0, 1/5)", "equivalent_wavevectors": 12, "frequency_cm-1": 30, "speed_km_per_s": 2.7, "lifetime_ps": 22, "percent_of_heat": 3.3}, {"branch": 2, "at": "q = (1/9, 0, 0)", "equivalent_wavevectors": 6, "frequency_cm-1": 30, "speed_km_per_s": 3.5, "lifetime_ps": 14, "percent_of_heat": 2.3}, {"branch": 5, "at": "q = (1/9, 1/9, 0)", "equivalent_wavevectors": 6, "frequency_cm-1": 92, "speed_km_per_s": 5.8, "lifetime_ps": 6.4, "percent_of_heat": 1.9}, {"branch": 3, "at": "q = (0, 0, 1/5)", "equivalent_wavevectors": 2, "frequency_cm-1": 30, "speed_km_per_s": 4.3, "lifetime_ps": 30, "percent_of_heat": 1.9}, {"branch": 6, "at": "q = (2/9, 0, 1/5)", "equivalent_wavevectors": 12, "frequency_cm-1": 108, "speed_km_per_s": 4.9, "lifetime_ps": 4.0, "percent_of_heat": 1.5}], "heat_capacity_weighted_anharmonic_linewidth_percent_of_frequency": 3.0, "cubic_forces_at_classical_thermal_displacements_percent_of_harmonic": 19, "four_phonon_percent_of_heat_carrying_phonons_scattering": 8, "tunnelling_percent_of_conductivity": 7}, "ground_state": {"method": "r²SCAN", "program": "dft", "energy_above_hull_meV_per_atom": 99, "magnetic_order": "antiferromagnetic"}, "notes_on_the_results": {"notes": ["The conductivity would be 8% higher without four-phonon scattering, and unchanged in the relaxation-time approximation.", "Our own correction for the longest sound waves, which phono3py's mesh samples poorly, gives 11% of the conductivity.", "The grains' walls are taken to scatter every phonon. The conductivity in grains includes 0.33 W/(m K) of tunnelling, which was calculated again with the walls' scattering added to the modes' widths. The values by axis within one grain include tunnelling.", "Tunnelling isn't calculated again for the mean values without four-phonon scattering and with one isotope of each element, but is held at 0.33 W/(m K).", "By the fitted force constants, the lowest optical mode at Γ is 67 cm⁻¹, moving the atoms mostly perpendicular to c, with 55% of its kinetic energy on Pt, 25% on O and 21% on Ge; and the lowest mode of the waves that double the cell, at A, is 45 cm⁻¹, moving the atoms mostly perpendicular to c, with 51% of its kinetic energy on Pt, 24% on O and 19% on Ge. A mode can be low because its atoms are heavy, so these shares needn't show which atom is held most loosely.", "A separate calculation of its harmonic spectrum, by frozen waves, found no imaginary mode at its own wavevectors.", "The remaining notes are on the crystal's structure and ground state.", "Without a U, the gap in r²SCAN of a compound with moments on an open d shell can be several times too narrow.", "By the formula's charges, its Pt has four 5d electrons, and in an octahedron spin–orbit coupling usually leaves such an ion with no moment (J = 0). So the real crystal may well have no moments on Pt, and no order of them. In our tests K₂OsBr₆ and Ba₂YIrO₆ kept their moments even with the coupling, though both are really non-magnetic (Warzanowski et al., doi:10.1103/PhysRevB.108.125120, 2023; and Hammerath et al., arXiv:1707.06027, 2017)."]}, "run_times": {"this_property": ["Drawing of randomly displaced supercells: 2 s on 4 vCPUs (AMD EPYC).", "r²SCAN single point, 82 runs (spin-polarised): from 25 s (54 atoms, 3×3×3 k-mesh) to 2.6 min (72 atoms, 3×3×3 k-mesh) on 16 vCPUs, summing to 94 min.", "phono3py and FourPhonon, phonon Boltzmann transport with three-phonon scattering and randomly sampled four-phonon processes, after a fit of force constants to given forces (18 atoms, 405 three-phonon q-points): 3.3 min on 16 vCPUs (AMD EPYC).", "Together these used 26 vCPU-hours."]}}